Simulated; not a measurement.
{"series": "A molecule parts over two of the surface's atoms (the etchant: HF; the proton's relay: none; the earlier steps: 1 × HF on one anion; the atoms to which its halves are drawn: a cation and NH)", "what_changes": "the surface and its site", "about": "These values are gathered from the members' own records, and the series may have further members that aren't given here. A pair of members is compared in the methods that have both. The methods disagree on it if two put it in opposite orders, each by more than any stated margin, and it's otherwise too close to tell if one is within that margin. Signs are counted likewise. A percentage is null where the mean size is within the margin. Agreement between methods doesn't show that they're right.", "quantities": [{"quantity": "the barrier from the lowest earlier minimum on the surface to the saddle, in eV", "methods_and_checks": [{"for": ["bare AlN(10-10); Al and NH"], "about": "Plane-wave PAW DFT on slabs in the DFT code, with no zero-point terms. A learned potential proposed the structures, r²SCAN+rVV10 converged them, and any other method is a single point on those. This sort of step hasn't been checked against measurements. Where 17 saddles from the same search were set against experiments, mostly for small molecules on silicon and metals, r²SCAN+rVV10's energy from the gas was off by 0.38 eV on average (70% of their mean size), and too low in 16. RPBE has no dispersion term, so can put a state that dispersion binds, as it does a large adsorbed molecule, far too high. The methods' agreement is therefore also counted without it."}, {"for": ["bare TiN(100); Ti and NH", "bare ZrN(100); Zr and NH", "bare cubic TaN(100), distorted; Ta and NH", "bare tetragonal W₂N(001), of the β-Mo₂N type; W and NH", "bare β-Mo₂N(001); Mo and NH"], "about": "Plane-wave PAW DFT on slabs in the DFT code, with no zero-point terms. A learned potential proposed the structures, r²SCAN+rVV10 converged them, and any other method is a single point on those. This sort of step hasn't been checked against measurements. Where 17 saddles from the same search were set against experiments, mostly for small molecules on silicon and metals, r²SCAN+rVV10's energy from the gas was off by 0.38 eV on average (70% of their mean size), and too low in 16. In a related check of 14 measured bonds of H, O, Cl and I atoms to metals, r²SCAN+rVV10 overbound by a mean 12% (28% in the four with a halogen), where RPBE erred by 5%. RPBE has no dispersion term, so can put a state that dispersion binds, as it does a large adsorbed molecule, far too high. The methods' agreement is therefore also counted without it."}], "members": [{"member": "bare AlN(10-10); Al and NH", "note": "No saddle was found, and the barrier is unknown."}, {"member": "bare TiN(100); Ti and NH", "note": "Its own record lists a doubt. Its path leads to F (on 1 Ti) + *NH–H, in a form 0.95 eV above the lowest product found in r²SCAN+rVV10. The barrier to that one wasn't calculated.", "r²SCAN+rVV10": 1.02, "rev-vdW-DF2": 0.98, "RPBE": 0.82}, {"member": "bare ZrN(100); Zr and NH", "note": "Its own record lists a doubt.", "r²SCAN+rVV10": 0.94, "rev-vdW-DF2": 0.94, "RPBE": 0.66}, {"member": "bare cubic TaN(100), distorted; Ta and NH", "note": "Its own record lists a doubt.", "r²SCAN+rVV10": 0.7, "rev-vdW-DF2": 0.69, "RPBE": 0.58}, {"member": "bare tetragonal W₂N(001), of the β-Mo₂N type; W and NH", "note": "Its own record lists a doubt. Its path starts after some of the surface's atoms have changed their bonds, whose barrier wasn't calculated.", "r²SCAN+rVV10": 0.31, "rev-vdW-DF2": 0.32, "RPBE": 0.29}, {"member": "bare β-Mo₂N(001); Mo and NH", "note": "Its own record lists a doubt. Its path starts after some of the surface's atoms have changed their bonds, whose barrier wasn't calculated.", "r²SCAN+rVV10": 0.73, "rev-vdW-DF2": 0.81, "RPBE": 0.65}], "agreement": {"margin": 0.03, "all methods but RPBE": {"on_each_member's_sign": {"agree": 5, "disagree": 0}, "on_each_pair's_order": {"agree": 9, "disagree": 0, "too_close_to_tell": 1}}, "all methods": {"on_each_member's_sign": {"agree": 5, "disagree": 0}, "on_each_pair's_order": {"agree": 8, "disagree": 0, "too_close_to_tell": 2}}, "rev-vdW-DF2 against r²SCAN+rVV10": {"on_each_member's_sign": {"agree": 5, "disagree": 0}, "on_each_pair's_order": {"agree": 9, "disagree": 0, "too_close_to_tell": 1}, "mean_difference": 0.008, "mean_absolute_difference_as_percent_of_the_mean_size": 3.8, "mean_absolute_difference_in_changes_between_members_as_percent_of_their_mean_size": 15.7}, "RPBE against r²SCAN+rVV10": {"on_each_member's_sign": {"agree": 5, "disagree": 0}, "on_each_pair's_order": {"agree": 8, "disagree": 0, "too_close_to_tell": 2}, "mean_difference": -0.14, "mean_absolute_difference_as_percent_of_the_mean_size": 18.9, "mean_absolute_difference_in_changes_between_members_as_percent_of_their_mean_size": 38.6}}}, {"quantity": "the largest rise on the whole way from the reactants to the products, any desorption included, in eV", "methods_and_checks": [{"for": ["bare AlN(10-10); Al and NH"], "about": "Plane-wave PAW DFT on slabs in the DFT code, with no zero-point terms. A learned potential proposed the structures, r²SCAN+rVV10 converged them, and any other method is a single point on those. This sort of step hasn't been checked against measurements. Where 17 saddles from the same search were set against experiments, mostly for small molecules on silicon and metals, r²SCAN+rVV10's energy from the gas was off by 0.38 eV on average (70% of their mean size), and too low in 16. RPBE has no dispersion term, so can put a state that dispersion binds, as it does a large adsorbed molecule, far too high. The methods' agreement is therefore also counted without it."}, {"for": ["bare TiN(100); Ti and NH", "bare ZrN(100); Zr and NH", "bare cubic TaN(100), distorted; Ta and NH", "bare tetragonal W₂N(001), of the β-Mo₂N type; W and NH", "bare β-Mo₂N(001); Mo and NH"], "about": "Plane-wave PAW DFT on slabs in the DFT code, with no zero-point terms. A learned potential proposed the structures, r²SCAN+rVV10 converged them, and any other method is a single point on those. This sort of step hasn't been checked against measurements. Where 17 saddles from the same search were set against experiments, mostly for small molecules on silicon and metals, r²SCAN+rVV10's energy from the gas was off by 0.38 eV on average (70% of their mean size), and too low in 16. In a related check of 14 measured bonds of H, O, Cl and I atoms to metals, r²SCAN+rVV10 overbound by a mean 12% (28% in the four with a halogen), where RPBE erred by 5%. RPBE has no dispersion term, so can put a state that dispersion binds, as it does a large adsorbed molecule, far too high. The methods' agreement is therefore also counted without it."}], "members": [{"member": "bare AlN(10-10); Al and NH", "note": "No saddle was found, and the barrier is unknown."}, {"member": "bare TiN(100); Ti and NH", "note": "Its own record lists a doubt. Its path leads to F (on 1 Ti) + *NH–H, in a form 0.95 eV above the lowest product found in r²SCAN+rVV10. The barrier to that one wasn't calculated.", "r²SCAN+rVV10": 1.02, "rev-vdW-DF2": 0.98, "RPBE": 0.82}, {"member": "bare ZrN(100); Zr and NH", "note": "Its own record lists a doubt.", "r²SCAN+rVV10": 0.94, "rev-vdW-DF2": 0.94, "RPBE": 0.66}, {"member": "bare cubic TaN(100), distorted; Ta and NH", "note": "Its own record lists a doubt.", "r²SCAN+rVV10": 0.7, "rev-vdW-DF2": 0.69, "RPBE": 0.58}, {"member": "bare tetragonal W₂N(001), of the β-Mo₂N type; W and NH", "note": "Its own record lists a doubt. Its path starts after some of the surface's atoms have changed their bonds, whose barrier wasn't calculated.", "r²SCAN+rVV10": 0.31, "rev-vdW-DF2": 0.32, "RPBE": 0.29}, {"member": "bare β-Mo₂N(001); Mo and NH", "note": "Its own record lists a doubt. Its path starts after some of the surface's atoms have changed their bonds, whose barrier wasn't calculated.", "r²SCAN+rVV10": 0.73, "rev-vdW-DF2": 0.81, "RPBE": 0.65}], "agreement": {"margin": 0.03, "all methods but RPBE": {"on_each_member's_sign": {"agree": 5, "disagree": 0}, "on_each_pair's_order": {"agree": 9, "disagree": 0, "too_close_to_tell": 1}}, "all methods": {"on_each_member's_sign": {"agree": 5, "disagree": 0}, "on_each_pair's_order": {"agree": 8, "disagree": 0, "too_close_to_tell": 2}}, "rev-vdW-DF2 against r²SCAN+rVV10": {"on_each_member's_sign": {"agree": 5, "disagree": 0}, "on_each_pair's_order": {"agree": 9, "disagree": 0, "too_close_to_tell": 1}, "mean_difference": 0.008, "mean_absolute_difference_as_percent_of_the_mean_size": 3.8, "mean_absolute_difference_in_changes_between_members_as_percent_of_their_mean_size": 15.7}, "RPBE against r²SCAN+rVV10": {"on_each_member's_sign": {"agree": 5, "disagree": 0}, "on_each_pair's_order": {"agree": 8, "disagree": 0, "too_close_to_tell": 2}, "mean_difference": -0.14, "mean_absolute_difference_as_percent_of_the_mean_size": 18.9, "mean_absolute_difference_in_changes_between_members_as_percent_of_their_mean_size": 38.6}}}, {"quantity": "the saddle's energy from the gas, in eV", "methods_and_checks": [{"for": ["bare AlN(10-10); Al and NH"], "about": "Plane-wave PAW DFT on slabs in the DFT code, with no zero-point terms. A learned potential proposed the structures, r²SCAN+rVV10 converged them, and any other method is a single point on those. This sort of step hasn't been checked against measurements. Where 17 saddles from the same search were set against experiments, mostly for small molecules on silicon and metals, r²SCAN+rVV10's energy from the gas was off by 0.38 eV on average (70% of their mean size), and too low in 16. RPBE has no dispersion term, so can put a state that dispersion binds, as it does a large adsorbed molecule, far too high. The methods' agreement is therefore also counted without it."}, {"for": ["bare TiN(100); Ti and NH", "bare ZrN(100); Zr and NH", "bare cubic TaN(100), distorted; Ta and NH", "bare tetragonal W₂N(001), of the β-Mo₂N type; W and NH", "bare β-Mo₂N(001); Mo and NH"], "about": "Plane-wave PAW DFT on slabs in the DFT code, with no zero-point terms. A learned potential proposed the structures, r²SCAN+rVV10 converged them, and any other method is a single point on those. This sort of step hasn't been checked against measurements. Where 17 saddles from the same search were set against experiments, mostly for small molecules on silicon and metals, r²SCAN+rVV10's energy from the gas was off by 0.38 eV on average (70% of their mean size), and too low in 16. In a related check of 14 measured bonds of H, O, Cl and I atoms to metals, r²SCAN+rVV10 overbound by a mean 12% (28% in the four with a halogen), where RPBE erred by 5%. RPBE has no dispersion term, so can put a state that dispersion binds, as it does a large adsorbed molecule, far too high. The methods' agreement is therefore also counted without it."}], "members": [{"member": "bare AlN(10-10); Al and NH", "note": "No saddle was found, and the barrier is unknown."}, {"member": "bare TiN(100); Ti and NH", "note": "Its own record lists a doubt. Its path leads to F (on 1 Ti) + *NH–H, in a form 0.95 eV above the lowest product found in r²SCAN+rVV10. The barrier to that one wasn't calculated.", "r²SCAN+rVV10": -0.21, "rev-vdW-DF2": -0.1, "RPBE": 0.19}, {"member": "bare ZrN(100); Zr and NH", "note": "Its own record lists a doubt.", "r²SCAN+rVV10": -0.4, "rev-vdW-DF2": -0.25, "RPBE": -0.12}, {"member": "bare cubic TaN(100), distorted; Ta and NH", "note": "Its own record lists a doubt.", "r²SCAN+rVV10": -0.39, "rev-vdW-DF2": -0.23, "RPBE": 0.14}, {"member": "bare tetragonal W₂N(001), of the β-Mo₂N type; W and NH", "note": "Its own record lists a doubt. Its path starts after some of the surface's atoms have changed their bonds, whose barrier wasn't calculated.", "r²SCAN+rVV10": -0.73, "rev-vdW-DF2": -0.35, "RPBE": -0.04}, {"member": "bare β-Mo₂N(001); Mo and NH", "note": "Its own record lists a doubt. Its path starts after some of the surface's atoms have changed their bonds, whose barrier wasn't calculated.", "r²SCAN+rVV10": -0.24, "rev-vdW-DF2": 0.02, "RPBE": 0.3}], "agreement": {"margin": 0.03, "all methods but RPBE": {"on_each_member's_sign": {"agree": 4, "disagree": 0, "too_close_to_tell": 1}, "on_each_pair's_order": {"agree": 8, "disagree": 0, "too_close_to_tell": 2}}, "all methods": {"on_each_member's_sign": {"agree": 2, "disagree": 3}, "on_each_pair's_order": {"agree": 7, "disagree": 1, "too_close_to_tell": 2}}, "rev-vdW-DF2 against r²SCAN+rVV10": {"on_each_member's_sign": {"agree": 4, "disagree": 0, "too_close_to_tell": 1}, "on_each_pair's_order": {"agree": 8, "disagree": 0, "too_close_to_tell": 2}, "mean_difference": 0.212, "mean_absolute_difference_as_percent_of_the_mean_size": 53.8, "mean_absolute_difference_in_changes_between_members_as_percent_of_their_mean_size": 54.2}, "RPBE against r²SCAN+rVV10": {"on_each_member's_sign": {"agree": 2, "disagree": 3}, "on_each_pair's_order": {"agree": 7, "disagree": 1, "too_close_to_tell": 2}, "mean_difference": 0.488, "mean_absolute_difference_as_percent_of_the_mean_size": 123.9, "mean_absolute_difference_in_changes_between_members_as_percent_of_their_mean_size": 80.0}}}, {"quantity": "the adsorption energy, in eV", "methods_and_checks": [{"for": ["bare AlN(10-10); Al and NH"], "about": "Plane-wave PAW DFT on slabs in the DFT code, with no zero-point terms. A learned potential proposed the structures, r²SCAN+rVV10 converged them, and any other method is a single point on those. This sort of step hasn't been checked against measurements. Where 17 saddles from the same search were set against experiments, mostly for small molecules on silicon and metals, r²SCAN+rVV10's energy from the gas was off by 0.38 eV on average (70% of their mean size), and too low in 16. RPBE has no dispersion term, so can put a state that dispersion binds, as it does a large adsorbed molecule, far too high. The methods' agreement is therefore also counted without it."}, {"for": ["bare TiN(100); Ti and NH", "bare ZrN(100); Zr and NH", "bare cubic TaN(100), distorted; Ta and NH", "bare tetragonal W₂N(001), of the β-Mo₂N type; W and NH", "bare β-Mo₂N(001); Mo and NH"], "about": "Plane-wave PAW DFT on slabs in the DFT code, with no zero-point terms. A learned potential proposed the structures, r²SCAN+rVV10 converged them, and any other method is a single point on those. This sort of step hasn't been checked against measurements. Where 17 saddles from the same search were set against experiments, mostly for small molecules on silicon and metals, r²SCAN+rVV10's energy from the gas was off by 0.38 eV on average (70% of their mean size), and too low in 16. In a related check of 14 measured bonds of H, O, Cl and I atoms to metals, r²SCAN+rVV10 overbound by a mean 12% (28% in the four with a halogen), where RPBE erred by 5%. RPBE has no dispersion term, so can put a state that dispersion binds, as it does a large adsorbed molecule, far too high. The methods' agreement is therefore also counted without it."}], "members": [{"member": "bare AlN(10-10); Al and NH", "HSE06-D3(BJ)": -1.38, "rev-vdW-DF2": -1.33, "RPBE": -0.93, "ωB97M-V": -1.4}, {"member": "bare TiN(100); Ti and NH", "note": "Its own record lists a doubt.", "rev-vdW-DF2": -1.08, "RPBE": -0.64}, {"member": "bare ZrN(100); Zr and NH", "note": "Its own record lists a doubt.", "rev-vdW-DF2": -1.19, "RPBE": -0.77}, {"member": "bare cubic TaN(100), distorted; Ta and NH", "note": "Its own record lists a doubt.", "rev-vdW-DF2": -0.93, "RPBE": -0.45}, {"member": "bare tetragonal W₂N(001), of the β-Mo₂N type; W and NH", "note": "Its own record lists a doubt. Its path starts after some of the surface's atoms have changed their bonds, whose barrier wasn't calculated.", "rev-vdW-DF2": -0.67, "RPBE": -0.33}, {"member": "bare β-Mo₂N(001); Mo and NH", "note": "Its own record lists a doubt. Its path starts after some of the surface's atoms have changed their bonds, whose barrier wasn't calculated.", "rev-vdW-DF2": -0.79, "RPBE": -0.34}]}, {"quantity": "the reaction energy, in eV", "methods_and_checks": [{"for": ["bare AlN(10-10); Al and NH"], "about": "Plane-wave PAW DFT on slabs in the DFT code, with no zero-point terms. A learned potential proposed the structures, r²SCAN+rVV10 converged them, and any other method is a single point on those. This sort of step hasn't been checked against measurements. Where 17 saddles from the same search were set against experiments, mostly for small molecules on silicon and metals, r²SCAN+rVV10's energy from the gas was off by 0.38 eV on average (70% of their mean size), and too low in 16. RPBE has no dispersion term, so can put a state that dispersion binds, as it does a large adsorbed molecule, far too high. The methods' agreement is therefore also counted without it."}, {"for": ["bare TiN(100); Ti and NH", "bare ZrN(100); Zr and NH", "bare cubic TaN(100), distorted; Ta and NH", "bare tetragonal W₂N(001), of the β-Mo₂N type; W and NH", "bare β-Mo₂N(001); Mo and NH"], "about": "Plane-wave PAW DFT on slabs in the DFT code, with no zero-point terms. A learned potential proposed the structures, r²SCAN+rVV10 converged them, and any other method is a single point on those. This sort of step hasn't been checked against measurements. Where 17 saddles from the same search were set against experiments, mostly for small molecules on silicon and metals, r²SCAN+rVV10's energy from the gas was off by 0.38 eV on average (70% of their mean size), and too low in 16. In a related check of 14 measured bonds of H, O, Cl and I atoms to metals, r²SCAN+rVV10 overbound by a mean 12% (28% in the four with a halogen), where RPBE erred by 5%. RPBE has no dispersion term, so can put a state that dispersion binds, as it does a large adsorbed molecule, far too high. The methods' agreement is therefore also counted without it."}], "members": [{"member": "bare AlN(10-10); Al and NH", "note": "Its path ends as F (on 1 Al) + *NH–H.", "r²SCAN+rVV10": -2.66, "HSE06-D3(BJ)": -2.57, "rev-vdW-DF2": -2.43, "RPBE": -2.14, "ωB97M-V": -2.55}, {"member": "bare TiN(100); Ti and NH", "note": "Its own record lists a doubt. Its path ends as F (on 1 Ti) + *NH–H. It's to the lowest product found, which is at another bond or site than the path. The path's own is -0.59 eV in r²SCAN+rVV10. The lowest product also has Ti58–N92, Ti79–N92 and Ti83–N92 parted, which its energy includes. The lowest product found is another form of F (on 1 Ti) + *NH–H.", "r²SCAN+rVV10": -1.55, "rev-vdW-DF2": -1.33, "RPBE": -1.27}, {"member": "bare ZrN(100); Zr and NH", "note": "Its own record lists a doubt. Its path ends as F (on 1 Zr) + *NH–H.", "r²SCAN+rVV10": -2.22, "rev-vdW-DF2": -1.88, "RPBE": -1.88}, {"member": "bare cubic TaN(100), distorted; Ta and NH", "note": "Its own record lists a doubt. Its path ends as F (on 1 Ta) + *NH–H.", "r²SCAN+rVV10": -2.38, "rev-vdW-DF2": -2.1, "RPBE": -1.81}, {"member": "bare tetragonal W₂N(001), of the β-Mo₂N type; W and NH", "note": "Its own record lists a doubt. Its path starts after some of the surface's atoms have changed their bonds, whose barrier wasn't calculated. Its path ends as F (on 1 W) + *NH–H.", "r²SCAN+rVV10": -2.37, "rev-vdW-DF2": -1.91, "RPBE": -1.65}, {"member": "bare β-Mo₂N(001); Mo and NH", "note": "Its own record lists a doubt. Its path starts after some of the surface's atoms have changed their bonds, whose barrier wasn't calculated. Its path ends as F (on 1 Mo) + *NH–H. It's to the lowest product found, which is at another bond or site than the path. The path's own is -1.67 eV in r²SCAN+rVV10. The lowest product also has Mo77–N81 and N81–Mo94 parted, which its energy includes. The lowest product found is F (on 2 Mo) + *NH–H.", "r²SCAN+rVV10": -1.81, "rev-vdW-DF2": -1.45, "RPBE": -1.13}], "agreement": {"margin": 0.03, "all methods but RPBE": {"on_each_member's_sign": {"agree": 6, "disagree": 0}, "on_each_pair's_order": {"agree": 13, "disagree": 0, "too_close_to_tell": 2}}, "all methods": {"on_each_member's_sign": {"agree": 6, "disagree": 0}, "on_each_pair's_order": {"agree": 11, "disagree": 3, "too_close_to_tell": 1}}, "rev-vdW-DF2 against r²SCAN+rVV10": {"on_each_member's_sign": {"agree": 6, "disagree": 0}, "on_each_pair's_order": {"agree": 13, "disagree": 0, "too_close_to_tell": 2}, "mean_difference": 0.315, "mean_absolute_difference_as_percent_of_the_mean_size": 14.5, "mean_absolute_difference_in_changes_between_members_as_percent_of_their_mean_size": 22.3}, "RPBE against r²SCAN+rVV10": {"on_each_member's_sign": {"agree": 6, "disagree": 0}, "on_each_pair's_order": {"agree": 11, "disagree": 3, "too_close_to_tell": 1}, "mean_difference": 0.518, "mean_absolute_difference_as_percent_of_the_mean_size": 23.9, "mean_absolute_difference_in_changes_between_members_as_percent_of_their_mean_size": 44.1}}}]}